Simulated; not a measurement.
{"formula": "TeO3", "space_group": "R-3c", "property": "surface energy and band edges", "of": {"face": "(0 1 -1 2)", "terminations": ["half a plane of O, with Te at 0.49 Å beneath it as cut", "half a plane of O, with O at 1.31 Å and O at 2.61 Å beneath it as cut"]}, "method": {"name": "r²SCAN on a slab", "program": "dft"}, "notes": ["The cut leaves half of one plane on each side, and a face that ends in a whole plane can have very different values.", "The cut breaks 15.5 Te–O (1.92 Å) bonds per nm², for the two new faces together.", "The slab's two sides differ, so its energy and stress are their means, and any pair of numbers is in the order of the terminations.", "The slab is bare and stoichiometric. A learned potential (PET-OMat) chose its cut.", "The values leave out spin–orbit coupling.", "The remaining notes are on the crystal's structure and ground state.", "The gap in r²SCAN is typically 20 to 30% too narrow, by our tests."], "caution": "Some of these results are doubtful; see the notes after them.", "structure": {"cell": {"a": 4.945, "c": 13.079}, "sites": [["Te", "6b", 0, 0, 0], ["O", "18e", 0.3644, 0, 0.25]], "relaxed_in": "r²SCAN", "starting_structure": "a measured one from the Crystallography Open Database", "slab": {"atoms": 40, "thickness_A": 17.9, "surface_cell": {"a": 4.94, "b": 5.21, "gamma": 90.0}}}, "values": {"mean_surface_energy_J_per_m2": null, "ionisation_energy_eV": null, "electron_affinity_eV": null}, "ground_state": {"method": "r²SCAN", "program": "dft", "energy_above_hull_meV_per_atom": 0, "magnetic_order": "none"}, "notes_on_the_results": {"notes": ["As cut, the slab has an electric field inside, from a polar cut or from charge that passes between its sides, and it wasn't relaxed. Another termination of this face needn't have one. Such a field tilts a slab's levels, and makes its energy depend on its thickness. So its figures are unreliable, and none is given as a value."], "on_the_method": {"known_error": "None applies, since it gives no value."}}, "run_times": {"this_property": ["The learned potential PET-OMat, first guess at the structure, which DFT may not use (8 atoms): 8 s on 4 vCPUs (Intel Xeon).", "The learned potential PET-OMat, screening and relaxations of candidate slabs, 3 runs (at most 128 atoms): from 1.9 min (1 face) to 16 min (13 faces) on 16 vCPUs (AMD EPYC), summing to 21 min.", "r²SCAN relaxation in a fixed cell, 6 runs (cell with vacuum): from 23 s (24 atoms, 16 k-points, 5 steps) to 12 min (80 atoms, 15 k-points, 11 steps) on 16 vCPUs, summing to 25 min.", "r²SCAN single point, 14 runs: from 15 s (48 atoms, 8 k-points, cell with vacuum) to 10 min (80 atoms, 77 k-points, cell with vacuum) on 16 vCPUs, summing to 28 min.", "r²SCAN single point, 6 runs: from 7 s (8 atoms, 140 k-points) to 23 s (16 atoms, 192 k-points) on 4 vCPUs, summing to 88 s.", "r²SCAN single point with band energies, 3 runs (cell with vacuum): from 44 s (40 atoms, 36 k-points, bands at 38 k-points) to 11 min (80 atoms, 24 k-points, bands at 29 k-points) on 16 vCPUs, summing to 13 min.", "r²SCAN single point with band energies, 2 runs (8 atoms, bands at 1 k-point): 6 s (108 k-points) and 11 s (100 k-points) on 4 vCPUs (Intel Xeon).", "HSE06 single point with band energies (8 atoms, 100 k-points, bands at 2 k-points): 10 s on 16 vCPUs (AMD EPYC).", "HSE06 single point, 3 runs (cell with vacuum): from 4.3 min (24 atoms, 16 k-points) to 9.0 min (48 atoms, 8 k-points) on 16 vCPUs, summing to 18 min.", "Together these used 28 vCPU-hours.", "These runs were for 4 cuts of its faces together."]}}